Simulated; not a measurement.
{"formula": "PdGaAl2", "space_group": "P2_1/m", "property": "relaxed structure and formation energy", "method": {"name": "r²SCAN", "program": "dft", "known_error": "On alloys and other crystals with few anions or none in our tests, it missed measured formation enthalpies by 0.05 eV per atom and volumes by 1.5% on average. Its competing phases and elements may have used any of our builds. Put on one zero, their energies agreed within 0.13 meV per atom in nine of ten, but about one magnetic run in fifty ended in another state."}, "notes": ["A learned potential took the relaxation's first steps, and DFT finished it. No distortion of lower symmetry was looked for, except any that an order of spins or orbitals brings, so the crystal may be unstable against one.", "The hull is built from a list of measured and predicted phases of these elements, in the same method. Most of those were relaxed by a learned potential and then loosely by DFT, which in a few left the potential's cell as it was.", "In our tests the cohesive energies of 22 transition metals missed by 0.4 eV per atom on average, and a compound carries its elements' errors in proportion.", "The states at the Fermi level are averaged over about 0.1 eV.", "The formation energy is relative to fcc Pd (ferromagnetic in r²SCAN, unlike the real metal; the moments lower that metal by about 10 meV per Pd atom), α-Ga and fcc Al.", "Our list of phases has no other structure of this formula, so none was compared."], "structure": {"cell": {"a": 3.28, "b": 8.266, "c": 4.905, "beta": 106.26}, "sites": [["Pd", "2e", 0.2201, 0.25, 0.4711], ["Ga", "2e", 0.9225, 0.25, 0.9125], ["Al", "4f", 0.3556, 0.5351, 0.7297]], "relaxed_in": "r²SCAN", "before_relaxation": {"source": "a calculated one from the Alexandria database", "space_group": "P2_1/m", "cell": {"a": 3.268, "b": 8.423, "c": 4.976, "beta": 106.43}, "sites": [["Pd", "2e", 0.2205, 0.25, 0.4669], ["Ga", "2e", 0.9262, 0.25, 0.911], ["Al", "4f", 0.3575, 0.5343, 0.7308]]}}, "values": {"formation_energy_eV_per_atom": -0.389, "energy_above_hull_meV_per_atom": 123, "cohesive_energy_eV_per_atom": 3.92, "band_gap_eV": 0.0, "states_at_fermi_level_per_eV_per_atom": 0.27, "unenhanced_sommerfeld_coefficient_mJ_per_K2_per_mol_of_atoms": 0.64, "density_g_per_cm3": 5.99, "volume_Å3_per_atom": 15.96, "magnetic_order": "none", "dimensions_of_bonding": 3, "is_polar": false, "nearest_neighbours_Å": {"Pd–Al": 2.58, "Pd–Ga": 2.61}, "neighbours": {"Pd": "6 Al (2 at 2.58, 2 at 2.61 and 2 at 2.65 Å) and 3 Ga (1 at 2.61, 1 at 2.64 and 1 at 2.68 Å)", "Ga": "3 Pd (1 at 2.61, 1 at 2.64 and 1 at 2.68 Å), 8 Al at 2.82 to 3.08 Å and 2 Ga at 3.28 Å", "Al": "3 Pd (1 at 2.58, 1 at 2.61 and 1 at 2.65 Å), 5 Al (3 at 2.62 to 2.81 and 2 at 3.28 Å) and 4 Ga at 2.82 to 3.08 Å"}, "shortest_distances_of_other_pairs_Å": {"Pd–Pd": 3.28}, "lowest_mixture_of_other_formulas": [{"formula": "Pd2Al3", "space_group": "P-3m1", "share_of_atoms": 0.5, "formation_energy_eV_per_atom": -0.804, "structure_is_from": "the Materials Project"}, {"formula": "PdGaAl4", "space_group": "I4_1/amd", "share_of_atoms": 0.3, "formation_energy_eV_per_atom": -0.366, "structure_is_from": "Alexandria"}, {"formula": "Ga", "share_of_atoms": 0.2}], "energy_above_that_mixture_meV_per_atom": 123}, "notes_on_the_results": {"notes": ["No moments survive from a start with parallel spins."]}, "run_times": {"relaxation_and_ground_state": ["The learned potential PET-MAD, first guess at the structure, which DFT may not use (8 atoms): 14 s on 4 vCPUs (AMD EPYC).", "r²SCAN single point, 3 runs (8 atoms): from 14 s (80 k-points, spin-polarised) to 24 s (264 k-points, spin-polarised, light settings) on 4 vCPUs (Intel Xeon), summing to 52 s.", "r²SCAN single point (8 atoms, 720 k-points): 8 s on 16 vCPUs (AMD EPYC).", "r²SCAN relaxation, 2 runs (8 atoms): 13 s (288 k-points, 11 steps) and 16 s (720 k-points, 8 steps) on 16 vCPUs (AMD EPYC).", "r²SCAN single point with band energies (8 atoms, 384 k-points, bands at 521 k-points): 7 s on 16 vCPUs (AMD EPYC).", "Together these used 16 vCPU-minutes."]}}